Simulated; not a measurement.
{"formula": "Pt2Cu2ZnGa2", "space_group": "C2/m", "property": "Bader charges", "method": {"name": "r²SCAN, with Bader's analysis of the density", "program": "our DFT code", "known_error": "In our tests on over 100 crystals, our DFT code's and VASP's mean charges of an element differed by 0.01 e in the median, and by about 0.3 e at most, in perchlorates, where our DFT code's match a calculation with all the electrons."}, "notes": ["A Bader charge is not an oxidation state: in a salt it's usually smaller, and in an alloy it also counts how the atoms share the space.", "Our own script averages the atoms' charges, and gives any maximum of the density on a bond between two like atoms of a non-metal or metalloid to those atoms.", "Electrons between the atoms, as in an electride, count as an atom's unless the density has a maximum there.", "The values leave out spin–orbit coupling."], "structure": {"cell": {"a": 7.96, "b": 3.857, "c": 6.4, "beta": 100.98}, "sites": [["Pt", "4i", 0.283, 0, 0.841], ["Cu", "4i", 0.1367, 0, 0.4239], ["Zn", "2a", 0, 0, 0], ["Ga", "4i", 0.4224, 0, 0.2853]], "relaxed_in": "r²SCAN", "starting_structure": "a calculated one from the Alexandria database"}, "values": {"mean_charges_e": {"Pt": -0.91, "Cu": 0.09, "Zn": 0.57, "Ga": 0.54}, "mean_basin_volumes_Å3": {"Pt": 19.0, "Cu": 11.9, "Zn": 10.6, "Ga": 12.1}}, "ground_state": {"method": "r²SCAN", "program": "our DFT code", "energy_above_hull_meV_per_atom": 62, "magnetic_order": "none"}, "run_times": {"this_property": ["Our DFT code, r²SCAN single point with Bader charges (7 atoms, 1,024 k-points): 15 s on 16 vCPUs (AMD EPYC)."]}}